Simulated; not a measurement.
{"formula": "Mg4MnSe5", "space_group": "Cm", "property": "band gap", "method": {"name": "HSE06, without phonons or spin–orbit coupling", "program": "dft", "known_error": "In our tests on eight chalcogenides of divalent manganese, HSE06 missed the measured gap by 0.3 eV on average, and was about 1 eV too narrow in the one oxide."}, "notes": ["Whether the gap is direct is judged in the zone of the magnetic cell, which is twice as large as the crystal's primitive cell and folds its bands.", "Excitations within a partly filled d shell can absorb light far below this gap.", "The remaining notes are on the crystal's structure and ground state.", "r²SCAN+rVV10 can choose the wrong magnetic order, or give one to a crystal that really has none."], "values": {"band_gap_eV": 3.43, "gap_type": "direct", "least_direct_gap_eV": 3.43}, "structure": {"cell": {"a": 13.866, "b": 4.176, "c": 10.239, "beta": 119.54}, "sites": [["Mg", "2a", 0, 0, 0], ["Mg", "2a", 0.2008, 0, 0.8012], ["Mg", "2a", 0.399, 0, 0.597], ["Mg", "2a", 0.598, 0, 0.3986], ["Mn", "2a", 0.7988, 0, 0.1988], ["Se", "2a", 0.2016, 0, 0.0529], ["Se", "2a", 0.4003, 0, 0.8486], ["Se", "2a", 0.6, 0, 0.6503], ["Se", "2a", 0.798, 0, 0.446], ["Se", "2a", 0.9969, 0, 0.2483]], "relaxed_in": "r²SCAN+rVV10", "starting_structure": "a guess, made by putting other elements into another crystal's structure, and relaxing or resizing it with learned potentials"}, "ground_state": {"method": "r²SCAN+rVV10", "program": "dft", "energy_above_hull_meV_per_atom": 29, "band_gap_eV": 2.85, "magnetic_order": "antiferromagnetic"}, "run_times": {"this_property": ["HSE06 single point with band energies (20 atoms, 18 k-points, bands at 8 k-points, spin-polarised): 1.8 min on 32 vCPUs (AMD EPYC)."]}}